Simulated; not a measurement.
{"formula": "RbTbSe2", "space_group": "R-3m", "property": "an insulator's quasiparticle gap, as photoemission measures it", "method": {"name": "G₀W₀, starting from the crystal as relaxed in r²SCAN+rVV10", "program": "dft", "settings": {"start": "HSE06"}, "as_run": ["G₀W₀ from HSE06, by the DFT code, on the structure that r²SCAN+rVV10 relaxed in the DFT code, with the screening's full dependence on frequency and without spin–orbit coupling or phonons."], "by_quantity": ["band gap, least direct gap: G₀W₀ from HSE06"], "in_general": "One step of many-body perturbation theory corrects a starting functional's band edges for screened exchange and correlation. Excitons, phonons and spin–orbit coupling, which usually lower absorption edges, are left out. Started from r²SCAN it averaged 0.1 eV above 24 simple solids' measured gaps, and started from HSE06 0.3, scattering by 0.2. From r²SCAN, shallow filled d levels left gaps too narrow, by 1.4 eV in CuCl and 0.5 in ZnO, probably partly because our basis is incomplete. The DFT code calculates the quasiparticle levels. Our own scripts extrapolate them in plane waves and k-points, interpolate the corrections onto the crystal's denser bands, and for heavy atoms may estimate spin–orbit coupling from its effect in r²SCAN.", "caveats": ["Our PAW files hold the 4f electrons of Tb in the core, as those of a trivalent ion, so its 4f moments and levels are left out unless a method treats that shell by name."]}, "notes": ["G₀W₀ from HSE06, by the DFT code, on the structure that r²SCAN+rVV10 relaxed in the DFT code, with the screening's full dependence on frequency and without spin–orbit coupling or phonons.", "The 4f electrons of Tb are held in the core, so this is the gap between the other bands, and any 4f level inside it is missed. There is no harder PAW file with that core, so every run has the usual one for Tb."], "values": {"band_gap_by_G₀W₀_from_HSE06_in_eV": 3.68, "least_direct_gap_by_G₀W₀_from_HSE06_in_eV": 4.47, "excess_of_the_least_direct_gap_over_the_band_gap_by_G₀W₀_from_HSE06_in_eV": 0.79}, "structure": {"cell": {"a": 4.207, "c": 23.691}, "sites": [["Rb", "3a", 0, 0, 0], ["Tb", "3b", 0, 0, 0.5], ["Se", "6c", 0, 0, 0.2327]], "relaxed_in": "r²SCAN+rVV10", "starting_structure": "a measured one from the Crystallography Open Database"}, "notes_on_the_results": {"notes": ["Band gap by G₀W₀: 3.68 eV, indirect, from Γ to the zone-boundary point k = (0, 0.5, 1). The least direct gap is 4.47 eV, at the zone-boundary point k = (0, 0.5, 1). Here k is in the reciprocal axes of the conventional cell.", "In HSE06, G₀W₀'s two edge states lie 2.71 eV apart. With bare exact exchange in place of HSE06's exchange and correlation they would lie 8.4 eV apart, so screening takes back 4.7 eV. The quasiparticles' weights Z are 0.80 at the top and 0.82 at the bottom.", "Convergence: 49 k-points, with the screening and the empty bands cut off at 100 eV, give an unconverged 3.42 eV. Extrapolating the mesh, from 32 and 49 points, changes that by +0.04 eV. Extrapolating the basis, by runs with harder PAW files and cutoffs of up to 400 eV on a coarser mesh, from r²SCAN, and by a remainder that is fitted to higher cutoffs in small cells, changes it by +0.22 eV. The numerical error is about ±0.08 eV, mostly from the basis."], "on_the_method": {"caveats": ["The numerical error is about ±0.08 eV, mostly from the basis."], "uncertainty_of_the_calculation": {"band gap": "0.08 eV"}}}, "run_times": {"this_calculation": ["G₀W₀@HSE06 quasiparticle energies with their ground state, 2 runs (4 atoms, 301 bands, 100 eV screening cutoff): 39 s (32 k-points) and 44 s (49 k-points) on 4 vCPUs (AMD EPYC).", "G₀W₀@r²SCAN quasiparticle energies with their ground state, 3 runs (4 atoms, 4 k-points): from 6 s (301 bands, 100 eV screening cutoff) to 17 s (1,179 bands, 260 eV screening cutoff) on 4 vCPUs (AMD EPYC), summing to 34 s.", "G₀W₀@r²SCAN quasiparticle energies with their ground state (4 atoms, 4 k-points, 2,225 bands, 400 eV screening cutoff): 14 s on 16 vCPUs (AMD EPYC).", "r²SCAN+rVV10 single point with band energies (4 atoms, 100 k-points, bands at 11 k-points): 6 s on 4 vCPUs (AMD EPYC).", "Together these used 12 vCPU-minutes."]}}